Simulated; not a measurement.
{"formula": "TlHgVCl4", "space_group": "P2_1/m", "property": "magnetic ground state among collinear orders", "method": {"name": "r²SCAN+U+rVV10 (U = 1 eV on V)", "program": "dft", "known_error": "On oxides and halides with a U in our tests, it told rightly whether a magnet has a net moment or is an antiferromagnet in 158 of 184, missed measured ordered moments by 0.3 μB on average, and gave an order to 10 of 11 that really have none. Its competing phases and elements may have used any of our builds. Put on one zero, their energies agreed within 0.13 meV per atom in nine of ten, but about one magnetic run in fifty ended in another state."}, "notes": ["The moments are spins alone, and a site's is that within a sphere whose radius is about 0.4 of its atom's shortest bond.", "The values with spin–orbit coupling rest on a further run, with no atom moved and the spins started along c. All the others leave it out.", "In our tests on five chlorides and bromides, the gap in r²SCAN with a U was up to 1.5 eV too narrow."], "caution": "Some of these results are doubtful; see the notes after them.", "structure": {"cell": {"a": 8.259, "b": 7.021, "c": 7.479, "beta": 105.04}, "sites": [["Tl", "2e", 0.2217, 0.25, 0.3757], ["Hg", "2e", 0.2039, 0.25, 0.9399], ["V", "2e", 0.6882, 0.25, 0.2864], ["Cl", "2e", 0.8385, 0.25, 0.0795], ["Cl", "2e", 0.8718, 0.25, 0.5673], ["Cl", "4f", 0.4775, 0.495, 0.7302]], "relaxed_in": "r²SCAN+U+rVV10 (U = 1 eV on V)", "starting_structure": "a calculated one from the Alexandria database"}, "values": {"magnetic_order": "ferromagnetic", "kind_of_order_is_decided_in_this_method": false, "net_moment_μB_per_formula_unit": 2.0, "magnetisation_T": 0.11, "site_moments_μB": {"V": 1.66}, "with_spin_orbit": {"sizes_of_spin_moments_μB": {"V": 1.65}, "net_spin_moment_μB_per_formula_unit": 2.0}, "without_it_on_the_same_k_points": {"sizes_of_spin_moments_μB": {"V": 1.66}, "net_spin_moment_μB_per_formula_unit": 2.0}, "list_of_orders": [{"order": "spins opposed in all of the V–V pairs at 5.78 Å, all at 6.11 Å, all at 6.37 Å and none at 7.48 Å", "energy_meV_per_magnetic_atom": -0.1}, {"order": "spins opposed in none of the V–V pairs at 5.78 Å, all at 6.11 Å, all at 6.37 Å and all at 7.48 Å", "energy_meV_per_magnetic_atom": 0.0}, {"order": "parallel spins", "energy_meV_per_magnetic_atom": 0}, {"order": "spins opposed in half of the V–V pairs at 5.78 Å, half at 6.11 Å, half at 6.37 Å and none at 7.48 Å", "energy_meV_per_magnetic_atom": 0.0}]}, "ground_state": {"method": "r²SCAN+U+rVV10", "program": "dft", "energy_above_hull_meV_per_atom": 175}, "notes_on_the_results": {"notes": ["By their coarse meshes of k-points, the list's energies can be several meV off.", "The lowest orders that were compared lie within 1 meV per magnetic atom of each other, so in this method the crystal would order only below about 10 K, if at all, unless other pairs of spins couple more strongly.", "The crystal's relaxation moved far from the starting structure.", "The magnetic order is undecided, since the lowest states are too close to rank with confidence. One of them has opposed spins and no net moment, and the values are for another.", "No state is clearly lower than this one, of those found from 16 collinear starts. The list's distances and energies, per V, are from rougher runs with fewer k-points, on the structure relaxed from parallel spins. With the full k-points, and relaxed only where that promised a gain, the best other state lies 0.1 meV per V lower. That is so slight that parallel spins are shown by convention. The gap depends on the order: in r²SCAN+U+rVV10 and on the same k-points, another state, with opposed spins and no net moment, has a gap that is 0.06 eV wider. In the rougher runs, an opposed order at +0.1 meV per V has a gap in r²SCAN+U+rVV10 that is 0.14 eV wider than parallel spins'. The list leaves out further states, from 0.0 up.", "The electrons with a U may settle in several states, and this is the lowest that a search found in this cell."]}}